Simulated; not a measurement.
{"formula": "LaNiO2", "space_group": "P4/mmm", "property": "relaxed structure and ground state", "method": {"name": "BLYP", "program": "dft", "in_general": "The crystal is relaxed with density functional theory in a plane-wave PAW code, using BLYP, a GGA functional, with spin. DFT starts from a learned potential's guess (PET-MAD or PET-OMat) where that lies near the starting structure, and from the starting structure too where the guess goes far. A few collinear magnetic orders are tried wherever a moment survives, and the relaxation keeps the starting symmetry unless such an order lowers it. All this is at 0 K, for perfectly ordered crystals, without zero-point energy, spin–orbit coupling, a Hubbard U or long-range dispersion forces.", "caveats": ["The ground state's runs didn't search the filling of the open d or f shell, so a state of lower energy, perhaps with a gap, may have been missed."]}, "caution": "Some of these results are doubtful; see the notes after them.", "values": {"volume_Å3_per_atom": 13.89, "density_g_per_cm3": 6.86, "formation_energy_eV_per_atom": -2.262, "band_gap_eV": 0.0, "magnetic_order": "antiferromagnetic", "net_spin_moment_μB_per_formula_unit": 0.0, "largest_atomic_spin_moment_μB": 0.71}, "structure": {"cell": {"a": 4.021, "c": 3.436}, "sites": [["La", "1a", 0, 0, 0], ["Ni", "1d", 0.5, 0.5, 0.5], ["O", "2e", 0, 0.5, 0.5]], "relaxed_in": "BLYP", "starting_structure": "a calculated one from the Materials Project", "before_relaxation": {"space_group": "P4/mmm", "cell": {"a": 4.002, "c": 3.339}, "sites": [["La", "1a", 0, 0, 0], ["Ni", "1d", 0.5, 0.5, 0.5], ["O", "2e", 0, 0.5, 0.5]]}}, "notes_on_the_results": {"notes": ["Relaxed LaNiO₂: space group P4/mmm, 4 atoms in the primitive cell, 13.89 Å³ per atom, 6.86 g/cm³", "Neighbours: La has 8 O at 2.64 Å and 8 Ni at 3.32 Å [LaO₈ cube]. Ni has 4 O at 2.01 Å and 8 La at 3.32 Å. O has 2 Ni at 2.01 Å (180° apart) and 4 La at 2.64 Å. The shortest La–La distance is 3.44 Å and Ni–Ni 3.44 Å.", "Formation energy: −2.262 eV per atom, from double hcp La (space group P6_3/mmc), ferromagnetic fcc Ni (space group Fm-3m) and O₂ molecules.", "Magnetism: antiferromagnetic, with no net moment. Spins are opposed in all of the Ni–Ni pairs at 3.44 Å and in all at 4.02 Å. The spins form alternating (111) layers, 2.2 Å apart. The pairs that O bridges at over 140° are Ni–O–Ni at 4.02 Å (180°), all opposed. The moments within atomic spheres, whose radii are about 0.4 of each atom's shortest bond and so grow with it, are Ni ±0.71 μB.", "This is the lowest state found from eight collinear starts. On the structure relaxed from parallel spins, rougher runs with fewer k-points give the states these energies in meV per Ni, by the share of Ni–Ni pairs that are opposed: half at 3.45 Å and all at 4.00 Å, −77; none at 3.45 Å and all at 4.00 Å, −73; this order (all at 3.45 Å and all at 4.00 Å), −73; all at 3.45 Å and half at 4.00 Å, −15.1; parallel (0.3 μB on Ni), 0. With each relaxed and with the full k-points, this state lies 84 meV per Ni below parallel spins. The order that is lowest in the list ends 2.5 meV per Ni above this one. The list leaves out further states, from −13.3 up.", "By our own fit to the orders' energies, the couplings compete. So a non-collinear order, which this search leaves out, may be lower.", "Band gap (BLYP): none, as the valence and conduction bands overlap, by at least 0.30 eV. The density of states at the Fermi level, averaged over about 0.1 eV, is 0.11 per eV per atom."], "on_the_method": {"caveats": ["By our own fit to the orders' energies, the couplings compete. So a non-collinear order, which this search leaves out, may be lower."]}}, "run_times": {"this_calculation": ["BLYP single point, 12 runs: from 3 s (4 atoms, 300 k-points, light settings) to 34 s (8 atoms, 1,944 k-points, spin-polarised) on 4 vCPUs, summing to 94 s.", "BLYP single point (16 atoms, 972 k-points, spin-polarised): 17 s on 16 vCPUs (Intel Xeon).", "BLYP relaxation, 3 runs (spin-polarised): from 7 s to 23 s (both of those: 4 atoms, 686 k-points, 6 steps) on 4 vCPUs, summing to 52 s.", "BLYP relaxation, 2 runs (spin-polarised, 5 steps): 12 s (16 atoms, 200 k-points) and 17 s (4 atoms, 3,744 k-points) on 16 vCPUs (Intel Xeon).", "BLYP single point with band energies, 3 runs (8 atoms, 1,944 k-points, spin-polarised): from 5 s (bands at 25 k-points) to 13 s (bands at 194 k-points) on 16 vCPUs, summing to 30 s.", "Together these used 30 vCPU-minutes."]}}